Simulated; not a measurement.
{"formula": "La3SbAsN", "space_group": "P2_1/m", "property": "spin–orbit splittings at the band edges", "method": {"name": "r²SCAN with spin–orbit coupling", "program": "dft", "known_error": "In our tests on 11 semiconductors with no atom heavier than tellurium, r²SCAN's split-off energies were typically 5% under the measured ones (in Carrier and Wei, arXiv:cond-mat/0403409), while its gaps are usually too narrow, and its spin splittings have had only one test against measurement (Sakano et al., arXiv:1205.3005)."}, "notes": ["The bands, and so the gap, were made self-consistent with spin–orbit coupling, with no atom moved.", "The crystal has an inversion, which with time reversal keeps every level twofold, so no band's spins are split.", "Coordinates of k are in the reciprocal axes of the conventional cell."], "caution": "The crystal's structure or ground state is in some doubt; see the notes after the results.", "structure": {"cell": {"a": 9.137, "b": 4.368, "c": 9.599, "beta": 101.66}, "sites": [["La", "2e", 0.0781, 0.25, 0.3401], ["La", "2e", 0.3393, 0.25, 0.9833], ["La", "2e", 0.6041, 0.25, 0.3369], ["Sb", "2e", 0.6834, 0.25, 0.7225], ["As", "2e", 0.153, 0.25, 0.6534], ["N", "2e", 0.5862, 0.25, 0.1014]], "relaxed_in": "r²SCAN+rVV10", "starting_structure": "a calculated one from the Alexandria database"}, "values": {"r²SCAN_gap_without_the_coupling_eV": 0.12, "r²SCAN_gap_with_the_coupling_eV": 0.09, "valence_top_at": "near k = (0, 0.01, 0)", "conduction_bottom_at": "near k = (0, 0, 0.42)", "valence_spin_splitting_meV": 0, "valence_spin_splitting_coefficient_α_eV_Å": 0, "conduction_spin_splitting_meV": 0, "conduction_spin_splitting_coefficient_α_eV_Å": 0}, "ground_state": {"method": "r²SCAN+rVV10", "program": "dft", "energy_above_hull_meV_per_atom": 114, "magnetic_order": "none"}, "notes_on_the_results": {"notes": ["Without the coupling, neither edge is a threefold level that lies clear of the other bands, so no split-off energy is given.", "The remaining notes are on the crystal's structure and ground state.", "In r²SCAN+rVV10, a gap as narrow as this crystal's is often half the real one, or less."]}, "run_times": {"this_property": ["r²SCAN single point, 2 runs (12 atoms): 9 s (24 k-points) and 23 s (100 k-points) on 4 vCPUs (AMD EPYC).", "r²SCAN single point with band energies, 2 runs (12 atoms, 72 k-points): 11 s (bands at 24 k-points) and 24 s (bands at 124 k-points) on 16 vCPUs (AMD EPYC).", "r²SCAN single point with band energies, 3 runs (12 atoms, 72 k-points): from 20 s (bands at 11 k-points) to 32 s (bands at 22 k-points) on 4 vCPUs (AMD EPYC), summing to 73 s.", "r²SCAN+SOC single point with band energies (12 atoms, 36 k-points, with a search for the band edges over many further k-points): 30 s on 16 vCPUs (AMD EPYC).", "Together these used 24 vCPU-minutes."]}}